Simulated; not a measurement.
{"formula": "Al(SO4)F", "space_group": "C2/c", "property": "effective masses", "method": {"name": "r²SCAN without spin–orbit coupling or phonons, as the bare bands' conductivity masses, averaged over each edge's carriers at 300 K", "program": "The DFT code and BoltzTraP2 26.3.1", "known_error": "We have no test on bands as narrow as its holes', whose masses depend strongly on the functional, and whose real carriers often hop as small polarons, while in our tests the electrons' masses of 12 semiconductors were 8% off HSE06's."}, "notes": ["A carrier's mass is the harmonic mean over directions.", "The distance to the next band is the least at one k-point, among the states within 0.1 eV of the edge.", "The remaining notes are on the crystal's structure and ground state.", "The gap in r²SCAN is typically 20 to 30% too narrow, by our tests."], "structure": {"cell": {"a": 6.549, "b": 7.651, "c": 6.81, "beta": 116.28}, "sites": [["Al", "4a", 0, 0, 0], ["S", "4e", 0, 0.3356, 0.25], ["O", "8f", 0.0803, 0.2257, 0.1201], ["O", "8f", 0.187, 0.448, 0.3962], ["F", "4e", 0, 0.9234, 0.25]], "relaxed_in": "r²SCAN", "starting_structure": "a calculated one from the Open Quantum Materials Database"}, "values": {"electron_mass_mₑ": 0.54, "electron_masses_by_direction_mₑ": {"at 22° from the normal to the bc plane": 0.52, "along b": 0.53, "at 22° from c": 0.58}, "electron_density_of_states_mass_mₑ": 0.53, "effective_density_of_conduction_states_at_300_K_per_cm3": 9.8e+18, "conduction_bottom_at": "Γ", "distance_to_the_next_conduction_band_eV": 1.68, "hole_mass_mₑ": 3.7, "hole_masses_by_direction_mₑ": {"at 7° from the normal to the bc plane": 2.4, "along b": 3.3, "at 7° from c": 11}, "hole_density_of_states_mass_mₑ": 3.9, "effective_density_of_valence_states_at_300_K_per_cm3": 1.9e+20, "valence_top_at": "Γ", "distance_to_the_next_valence_band_eV": 0.15}, "ground_state": {"method": "r²SCAN", "program": "dft", "energy_above_hull_meV_per_atom": 0, "magnetic_order": "none"}, "notes_on_the_results": {"notes": ["The remaining notes are on the crystal's structure and ground state.", "The crystal's relaxation began in space group P-1 with 14 atoms in the primitive cell, and ended within 0.03 Å of the higher symmetry of space group C2/c."]}, "run_times": {"this_property": ["r²SCAN single point with band energies, 5 runs (14 atoms, 72 k-points): from 8 s (bands at 271 k-points) to 12 s (bands at 320 k-points) on 16 vCPUs (AMD EPYC), summing to 50 s.", "BoltzTraP2, band interpolation and Boltzmann transport (14 atoms, 4 bands, 732 irreducible k-points): 14 s on 4 vCPUs (AMD EPYC).", "Together these used 14 vCPU-minutes."]}}